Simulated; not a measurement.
{"property": "formation energy and charge levels of a defect in a 2D semiconductor or insulator", "host": "monolayer GeSe (puckered)", "formula": "GeSe", "defect": "an adatom of In", "symbol": "In_ad", "series": ["Adatoms on monolayer GeSe, with what is put in changing", "Monolayers with In as an adatom, with the host changing"], "method": "Plane-wave PAW DFT in our DFT code, on a free-standing monolayer that repeats only in its plane, with no symmetry and no vibrations. r²SCAN+rVV10 made 99 rough relaxations in a cell of 48 sites at one k-point, from different sites, remade bonds, random moves and net spins, and from the lowest neutral shapes among 120 relaxations in a learned potential. The search had no starts from the learned potential PET-MAD. In 3,051 other cases its starts gave a neutral form over 0.1 eV (4% of a typical gap) below the other first starts' in 1.0%, and such a form of another defect in 2.4%. That test covered only neutral states. r²SCAN+rVV10 relaxed the lowest few at each charge in the main cell of 100 sites at Γ, and HSE06, which has no dispersion here, relaxed the lowest few of those, and each charge's shape at the next. r²SCAN+rVV10 also tried HSE06's lowest. rev-vdW-DF2 relaxed only r²SCAN+rVV10's lowest, or failing that HSE06's. Each of these three functionals has its own lattice, which is held. Forces were brought under 0.025 eV/Å. The charges from −2 to +2 were tried. The screened hybrid is a single point on HSE06's structure. It is r²SCAN with a share of exact exchange that follows the sheet's calculated screening, from 8% at short range to 100% at long range. Spin–orbit coupling is only in the values that name it, which are single points with any moment along the normal. Each listed charge's lowest state in the main cell was tested by our DFT code's search for lower electronic states. A charged cell is corrected to a lone defect by our own form of the dielectric-slab correction (after Komsa and others, Phys. Rev. X 4, 031044), with r²SCAN+rVV10's static polarisabilities and the far atoms' potentials.", "lab_check_and_known_error": "This kind missed its lab check for levels, sites and ionisation energies, and passed it for the type of doping. The levels were measured by tunnelling in Mo and W dichalcogenides on substrates, while these sheets are free, and are themselves uncertain by 0.1 to 0.35 eV. With spin–orbit shifts added, HSE06's one-electron levels missed 21 measured depths by 0.30 eV on average (14% of the gap, against a mark of 10%), mostly by being shallower, and ordered 87% of clearly different pairs rightly. Its charge transition levels missed 12 by 0.29 eV (15%), the screened hybrid's by 0.27 (14%), and both ordered only 55% rightly. HSE06 had the measured type of doping in 24 of 26 cases, and the site, shape or spin in 10 of 14, some of them measured on thicker crystals, and two hosts' ionisation energies missed by 3% on average. Before doubtful measurements were set aside those were 25 of 29, 10 of 15 and, for three hosts, 6%. No formation energy was checked against a measurement. In r²SCAN+rVV10, and mostly in Mo and W dichalcogenides, a cell about twice as large moved formation energies and levels by 0.02 eV on average (under 1% of the mean energy or gap), though a shallow carrier's can move by 0.2. In that functional VASP repeated 49 formation energies to 0.02 eV on average (0.7% of their mean size), and 99 levels to under 0.01 eV (0.3% of the gap). In 59 cases from across this kind, a search with three times the starts found an HSE06 state that was over 0.1 eV lower (4% of a typical gap) at 10 of 195 charges, by up to 0.85 eV, though at none in a Mo or W dichalcogenide.", "definitions": "A defect counts as named while its guests stay near their sites and no other atom leaves its own by most of a bond. Other defects of the same atoms, such as swaps, weren't searched in full. Charge transition levels are thermodynamic, between the lowest shapes and spins found at each charge, and include the weakly screened energy of charging a sheet in vacuum. Of the band gaps, only the screened hybrid's and G₀W₀'s have that energy too, so a level just beyond another method's edge (a negative depth) can be inside a free sheet's gap. The screened hybrid's depths can be a few tenths of an eV too large, as its gap is mostly wider than G₀W₀'s and lacks spin–orbit coupling. A substrate or a dielectric would narrow the gap, and make donors and acceptors shallower. A carrier spreads over the cell if its mean weight on the outer half of the atoms is over 60% of that on all. A charge that is only such a carrier isn't counted, and a method that doesn't hold a charge has no value for its levels. A defect that is positive at mid-gap acts as a donor, and one that is negative as an acceptor, while a neutral one may still be a deep trap. There two charges are given where a level lies within 0.1 eV, and a neutral defect's spread carrier counts as given up. The screening length is 2π times the in-plane polarisability. One-electron levels are Kohn–Sham eigenvalues above that method's valence band, aligned by the far atoms with no charge correction. They're among the ten bands on either side of the last filled one, less those that spread over the cell. Without spin or spin–orbit coupling each holds two electrons. HSE06's solid reservoirs have r²SCAN+rVV10's cells, which are scaled to its own minimum unless they hold layers, chains or molecules. In a limit that is rich in one of the host's elements, the monolayer sets the other's, and no further compound is considered. A method in which the monolayer is unstable against its elements has no such limits. Heights count from the bent sheet, and nearest atoms are in Å from the defect's middle, with z along the normal. Moments are Hirshfeld's. A small v is a vacancy.", "notes": ["At the charge +2, r²SCAN+rVV10 didn't hold a further hole at the defect.", "In r²SCAN+rVV10 the level to the charge -2 lies well inside the conduction band, and isn't listed."], "host_values": {"lattice_constants_Å": {"HSE06": [3.798, 4.605], "r²SCAN+rVV10": [3.765, 4.633], "rev-vdW-DF2": [3.96, 4.285]}, "bonds_in_HSE06_Å": {"Ge–Se": [2.52, 2.57]}, "band_gap_eV": {"HSE06": 1.91, "screened hybrid": 2.65, "r²SCAN+rVV10": 1.61, "rev-vdW-DF2": 1.19, "r²SCAN+rVV10 with spin–orbit coupling": 1.57, "G₀W₀ from r²SCAN, on HSE06's structure": 2.65}, "valence_band_from_the_vacuum_eV": {"HSE06": -5.12, "screened hybrid": -5.51, "r²SCAN+rVV10": -4.99, "rev-vdW-DF2": -4.71, "r²SCAN+rVV10 with spin–orbit coupling": -4.97}, "static_screening_length_in_r²SCAN+rVV10_Å": 46.0, "carriers_trapped_by_the_perfect_sheet": {"about": "In the same cells and methods, the sheet with no defect was searched for a pair of holes or of electrons that traps itself, from joined atoms and broken bonds, and in HSE06 for a single carrier, from a few distortions. A positive depth means that they are lower trapped than in the band, and a negative one that the state is metastable. No barrier to trapping was calculated, and none of this was checked against a measurement.", "states": [{"carriers": "an electron", "structure_in_HSE06": "No bond is made or broken. The largest moment is 0.23 μB, on Ge.", "transition": "(0/-1)", "below_the_conduction_band_eV": {"HSE06": -0.34, "screened hybrid": 0.04}}, {"carriers": "two electrons", "structure_in_HSE06": "Of the host's atoms, these have drawn together: Ge–Ge from 3.94 to 2.61 Å, Ge–Se from 3.45 to 2.61 Å and Ge–Se from 3.45 to 2.74 Å. Of the host's atoms, these have drawn apart: Ge–Se from 2.57 to 3.12 Å, Ge–Se from 2.57 to 3.16 Å and Ge–Se from 2.57 to 3.47 Å. The sheet bends by 0.3 Å across the cell.", "transition": "(0/-2)", "below_the_conduction_band_eV": {"HSE06": -0.17, "screened hybrid": 0.22, "r²SCAN+rVV10": -0.33}}]}, "formation_energy_eV_per_formula_unit": {"HSE06": -0.36, "r²SCAN+rVV10": -0.17, "rev-vdW-DF2": -0.29}}, "formation_energy_when_neutral_eV": {"caution": "Some of these results are doubtful; see the notes after them.", "from solid In (I4/mmm)": {"HSE06": 1.1, "r²SCAN+rVV10": 1.1, "rev-vdW-DF2": 1.04}, "notes_on_the_results": {"caution": ["In rev-vdW-DF2 a carrier spreads over the cell, unlike in HSE06."]}}, "energy_released_as_the_free_neutral_atom_joins_the_sheet_eV": {"HSE06": 1.21, "r²SCAN+rVV10": 1.55, "rev-vdW-DF2": 1.38}, "charge_with_the_Fermi_level_at_mid_gap": {"HSE06": "+1", "screened hybrid": "+1", "r²SCAN+rVV10": "+1", "rev-vdW-DF2": "+1"}, "charges_stable_within_the_gap": {"HSE06": [1, 0, -1], "screened hybrid": [1, 0, -1]}, "charge_transition_levels": [{"transition": "(+1/0)", "caution": "Some of these results are doubtful; see the notes after them.", "from_the_vacuum_eV": {"HSE06": -3.8, "screened hybrid": -3.87, "r²SCAN+rVV10": -3.92, "rev-vdW-DF2": -3.89, "r²SCAN+rVV10 with spin–orbit coupling": -3.92}, "above_the_valence_band_eV": {"HSE06": 1.31, "screened hybrid": 1.64, "r²SCAN+rVV10": 1.07, "rev-vdW-DF2": 0.82, "r²SCAN+rVV10 with spin–orbit coupling": 1.05}, "below_the_conduction_band_eV": {"HSE06": 0.59, "screened hybrid": 1.01, "r²SCAN+rVV10": 0.53, "rev-vdW-DF2": 0.37, "r²SCAN+rVV10 with spin–orbit coupling": 0.52}, "notes_on_the_results": {"caution": ["In rev-vdW-DF2 a carrier spreads over the cell, unlike in HSE06."]}}, {"transition": "(0/-1)", "caution": "Some of these results are doubtful; see the notes after them.", "from_the_vacuum_eV": {"HSE06": -3.75, "screened hybrid": -3.77, "r²SCAN+rVV10": -3.71, "rev-vdW-DF2": -3.73, "r²SCAN+rVV10 with spin–orbit coupling": -3.71}, "above_the_valence_band_eV": {"HSE06": 1.36, "screened hybrid": 1.74, "r²SCAN+rVV10": 1.28, "rev-vdW-DF2": 0.98, "r²SCAN+rVV10 with spin–orbit coupling": 1.26}, "below_the_conduction_band_eV": {"HSE06": 0.54, "screened hybrid": 0.91, "r²SCAN+rVV10": 0.33, "rev-vdW-DF2": 0.21, "r²SCAN+rVV10 with spin–orbit coupling": 0.31}, "notes_on_the_results": {"caution": ["In rev-vdW-DF2 a carrier spreads over the cell, unlike in HSE06."]}}], "agreement_of_the_methods": "HSE06, r²SCAN+rVV10 and rev-vdW-DF2 agree on the sign of the formation energy from the elements, and span 0.06 eV, or 5% of the largest. HSE06, screened hybrid, r²SCAN+rVV10 and rev-vdW-DF2 agree on its charge at mid-gap. From the vacuum, the 4 functionals' (+1/0) levels span 0.12 eV, or 6% of HSE06's gap. From the vacuum, the 4 functionals' (0/-1) levels span 0.06 eV, or 3% of HSE06's gap.", "states": [{"charge": 1, "method": "HSE06", "net_spin_μB": 0, "structure": "One In lies 2.03 Å beyond the sheet's outer plane of atoms, in a hollow, with 1 Ge at 2.95 Å and 2 Se at 3.04 Å.", "Bader_charges_e": ["In +0.59"], "one_electron_levels_in_the_gap_eV": {"HSE06": [], "r²SCAN+rVV10 with spin–orbit coupling": []}, "charge_correction_eV": 0.64, "nearest_atoms": ["In 0.00 0.00 3.27", "Ge 0.00 -2.05 1.16", "Se 1.86 1.07 1.12", "Se -1.86 1.07 1.12", "Ge 0.00 2.89 1.16"], "next_states_found": [{"higher_by_eV": {"HSE06": 0.03}, "net_spin_μB": 0, "structure": "One In lies 2.04 Å beyond the sheet's outer plane of atoms, in a hollow, with 1 Se at 2.88 Å and 2 Ge at 3.08 Å."}]}, {"charge": 0, "method": "HSE06", "net_spin_μB": 1, "structure": "One In lies 2.01 Å beyond the sheet's outer plane of atoms, in a hollow, with 1 Se at 2.87 Å and 2 Ge at 2.94 and 3.05 Å.", "largest_moments_μB": ["Ge 0.25", "In 0.23", "Se 0.09", "Ge 0.07"], "Bader_charges_e": ["In +0.41"], "one_electron_levels_in_the_gap_eV": {"HSE06": ["1.11: up, filled, 49% on Ge, 32% on Se, 19% on In", "1.71: down, empty, 57% on Ge, 32% on Se, 11% on In"], "r²SCAN+rVV10 with spin–orbit coupling": ["1.06: filled", "1.42: empty"]}, "nearest_atoms": ["In 0.00 0.00 3.35", "Se -0.22 1.78 1.10", "Ge 1.53 -1.45 1.29", "Ge -1.98 -1.38 1.49", "Se -0.25 -3.22 1.20"], "next_states_found": [{"higher_by_eV": {"HSE06": 0.1}, "net_spin_μB": 1, "structure": "One In lies 2.00 Å beyond the sheet's outer plane of atoms, in a hollow, with 1 Ge at 2.87 Å and 2 Se at 3.03 Å."}, {"higher_by_eV": {"HSE06": 0.13}, "net_spin_μB": 1, "structure": "One In lies 1.87 Å beyond the sheet's outer plane of atoms, in a hollow, with 1 Se at 3.00 Å and 2 Ge at 3.00 and 3.02 Å. Of the host's atoms, these have drawn apart: Ge–Se from 2.57 to 3.41 Å."}]}, {"charge": -1, "method": "HSE06", "net_spin_μB": 0, "structure": "One In lies 1.79 Å beyond the sheet's outer plane of atoms, with 2 Ge at 2.89 and 3.13 Å and 1 Se at 3.05 Å. Of the host's atoms, these have drawn together: Ge–Ge from 3.80 to 2.54 Å. Of the host's atoms, these have drawn apart: Ge–Se from 2.57 to 3.21 Å and Ge–Se from 2.57 to 3.70 Å. The sheet bends by 0.3 Å across the cell.", "Bader_charges_e": ["In +0.46"], "one_electron_levels_in_the_gap_eV": {"HSE06": ["0.50: filled, 58% on Ge, 29% on Se, 13% on In"], "r²SCAN+rVV10 with spin–orbit coupling": ["0.53 (×2): filled"]}, "charge_correction_eV": 0.55, "nearest_atoms": ["In 0.00 0.00 3.32", "Ge -2.34 -0.15 1.63", "Se 0.62 -2.36 1.49", "Ge 2.45 -0.67 1.49", "Se 0.42 2.51 1.41"], "next_states_found": [{"higher_by_eV": {"HSE06": 0.21}, "net_spin_μB": 0, "structure": "One In lies 2.03 Å beyond the sheet's outer plane of atoms, in a hollow, with 1 Se at 2.86 Å and 2 Ge at 2.88 Å. Of the host's atoms, these have drawn apart: Ge–Se from 2.57 to 3.27 Å and Ge–Se from 2.57 to 3.28 Å. The sheet bends by 0.4 Å across the cell."}]}], "lowest_neutral_shapes_of_the_search": [{"method": "r²SCAN+rVV10, roughly, in the small cell", "above_the_lowest_eV": 0.0, "net_spin_μB": 1, "structure": "One In lies 1.95 Å beyond the sheet's outer plane of atoms, in a hollow, with 1 Se at 2.85 Å and 2 Ge at 2.90 and 3.02 Å."}, {"method": "r²SCAN+rVV10, roughly, in the small cell", "above_the_lowest_eV": 0.11, "net_spin_μB": 1, "structure": "One In lies 2.13 Å beyond the sheet's outer plane of atoms, in a hollow, with 1 Se at 2.94 Å and 2 Ge at 3.01 and 3.07 Å."}, {"method": "r²SCAN+rVV10, roughly, in the small cell", "above_the_lowest_eV": 0.12, "net_spin_μB": 1, "structure": "One In lies 2.13 Å beyond the sheet's outer plane of atoms, in a hollow, with 2 Ge at 3.05 Å and 2 Se at 3.06 and 3.08 Å."}, {"method": "r²SCAN+rVV10, roughly, in the small cell", "above_the_lowest_eV": 0.13, "net_spin_μB": 1, "structure": "One In lies 1.81 Å beyond the sheet's outer plane of atoms, in a hollow, with 2 Ge at 2.96 Å and 1 Se at 2.97 Å. Of the host's atoms, these have drawn apart: Ge–Se from 2.56 to 3.34 Å."}], "run_times": ["r²SCAN+rVV10 single point in our DFT code (48 atoms): 20 s on 4 vCPUs (AMD EPYC).", "r²SCAN+rVV10 rough relaxations of the search, up to eight in turn, in our DFT code, 19 runs (49 atoms): 80 to 14,718 s each on 4 vCPUs (AMD EPYC 9755).", "relaxations with a learned potential, and not DFT (49 atoms): 2 s on one shared H100.", "r²SCAN+rVV10 single point in our DFT code, 5 runs (100 to 101 atoms): 39 to 175 s each on 16 vCPUs (AMD EPYC, AMD EPYC 9755).", "r²SCAN+rVV10 relaxation in our DFT code, 12 runs (101 atoms): 152 to 625 s each on 16 vCPUs (AMD EPYC 9755, Intel Xeon 6975P-C).", "HSE06 single point in our DFT code (100 atoms): 10 s on one H200.", "HSE06 relaxation in our DFT code, 10 runs (101 atoms): 13 to 33 s each on one H100.", "HSE06 search for a lower electronic state in our DFT code, 5 runs (101 atoms): 33 to 48 s each on one H100.", "r²SCAN+rVV10 search for a lower electronic state in our DFT code, 4 runs (101 atoms): 278 to 358 s each on 16 vCPUs (AMD EPYC 9755).", "screened hybrid single point in our DFT code (100 atoms): 30 s on one H200.", "screened hybrid single point with a search for a lower electronic state in our DFT code, 3 runs (101 atoms): 47 to 103 s each on one H100.", "rev-vdW-DF2 single point in our DFT code (100 atoms): 35 s on 16 vCPUs (AMD EPYC).", "rev-vdW-DF2 relaxation with a search for a lower electronic state in our DFT code, 3 runs (101 atoms): 186 to 541 s each on 16 vCPUs (AMD EPYC 9755).", "r²SCAN+rVV10 spin–orbit single point in our DFT code (100 atoms): 13 s on one H200.", "r²SCAN+rVV10 spin–orbit single point with a search for a lower electronic state in our DFT code, 3 runs (101 atoms): 13 to 33 s each on one H100."]}